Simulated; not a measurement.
{"formula": "BaTbAgTe3", "space_group": "Cmcm", "property": "barrier to an ion's migration", "of": {"ion": "Ag", "charge": 1, "mechanism": "vacancy", "path": "the easiest that leads in all three directions"}, "method": {"name": "r²SCAN+rVV10 in a supercell, on paths from nudged elastic bands in the learned potential PET-OMat", "program": "Our DFT code, with UPET 0.3.1 and ASE 3.30 for the paths", "known_error": ""}, "notes": ["The barrier is the least energy, above the lowest form of one isolated vacancy, at which the hops that were found join into one network in three directions. The energy to make the vacancy, its binding to other defects, and zero-point motion are left out.", "The supercell has 60 atoms and repeats every 11.4 Å, with the crystal's lattice held. The vacancy is made by removing Ag⁺, against a uniform background charge, so no polaron goes with it.", "The potential's own figures and the size corrections come from structures that the learned potential PET-OMat relaxed and DFT didn't. The potential was trained on PBE, and has no notion of charge.", "Each energy has its own size correction, for the strain between the defect and its periodic copies, which the potential finds in a cell of 240 atoms.", "The search follows a limited number of forms and hops, and can miss a lower path.", "Fixed settings of the search for hops, unless a run says otherwise: BFGS relaxes the defect's forms to 0.015 eV/Å or for 150 steps, whichever comes first. Each hop is first relaxed halfway along, in up to 5 of the roomiest ways past the atoms in between. Only hops that may bear on a barrier, and a few more, get a band, by one of those ways. Another way gets one only if its middle lies below that band's top, so a lower way can be missed. A band starts with 5 to 9 images between its ends, and has springs of 1 eV/Å² and the improved tangent. FIRE moves it to 0.3 eV/Å or for 25 steps, and then, with its top image climbing and looser limits for the others, to 0.04 eV/Å or for 80 steps. A band that passes a resting place is split there. A top image that hasn't settled is then moved on its own, by BFGS. A hop is given up if its ends relax to other places, if over 0.12 eV/Å is left on its top image, or if an atom jumps over 2.2 Å between images. In a larger cell BFGS relaxes each form and saddle to 0.01 eV/Å or for 110 steps, with a saddle kept from moving along its unstable mode, or along its band if none is found. It counts as lost there if its fastest atom's distance to one of its 4 nearest neighbours changes by over 0.3 Å. Any band still running 120 minutes into the search is stopped, and so is any relaxation at 180 minutes.", "Fixed settings of the denser bands in PET-OMat: up to 12 hops that still have no saddle, and may decide the easiest path or the barrier that was asked for, get such bands from two starts, and keep the lower. Those have 7 to 35 images between their ends, whatever number the run has set, and springs of 5 eV/Å². FIRE moves them whole for up to 250 steps, and only then do their top images climb, by BFGS. They are given up 220 minutes into the search, and in this potential the search's other two limits on time are 180 minutes longer than usual.", "Fixed settings of DFT's correction of a hop: it takes up to 10 quasi-Newton steps, which start from the potential's force constants and move no atom over 0.2 Å. They end once the next is predicted to change the energy by under 0.02 eV, or 0.06 after the last that is allowed, and that change is added. A saddle whose first forces reach 0.15 eV/Å (rms) is also tested by a step off it, if any step is left.", "The values leave out spin–orbit coupling.", "The remaining notes are on the crystal's structure and ground state.", "Tb is calculated as trivalent, with its 4f electrons held in the core, so their moment and levels are left out. Its PAW file is pslibrary's, regenerated with an added f projector that was set by agreement with VASP.", "r²SCAN+rVV10 puts Cu's and Ag's filled d levels too high, so such a compound's gap is typically 0.6 to 1.1 eV too narrow, and can close.", "With spin–orbit coupling a gap in r²SCAN+rVV10 is usually too narrow, so it needn't be nearer the real one than the gap without.", "The ground state's values with spin–orbit coupling are our DFT code's without it, plus the changes that VASP finds in r²SCAN, since our DFT code can't add it with our PAW files that hold 4f electrons in the core."], "caution": "Some of these results are doubtful; see the notes after them.", "values": {"barrier_in_all_three_directions_eV": 2.02, "hops_calculated_in_DFT": [{"between": "two Ag sites", "length_Å": 7.82, "direction": "along ⟨110⟩", "saddle_above_the_lowest_form_eV": 1.99}, {"between": "two Ag sites", "length_Å": 7.33, "saddle_above_the_lowest_form_eV": 2.02}], "neighbours_of_the_moving_ion": {"at_the_limiting_saddle": "2 Te at 2.62 Å and 1 Tb at 2.84 Å", "nearest_other_atom_there": "Ag at 2.95 Å", "nearest_Te_there_had_they_not_moved": "2.27 to 2.44 Å", "nearest_Te_when_it_is_on_its_lattice_site": "4 at 2.79 Å"}, "size_correction_in_the_barrier_eV": 0.0, "by_the_learned_potential_alone": {"barrier_in_all_three_directions_eV": 1.95, "energies_along_the_limiting_hop_without_size_correction_eV": [0.0, 1.03, 1.96, 1.62, 0.99, 0.73, 1.12, 1.82, 1.04, 0.49, 0.0], "limiting_hop_bows_by_Å": 2.9}}, "structure": {"cell": {"a": 4.503, "b": 14.973, "c": 11.418}, "sites": [["Ag", "4c", 0, 0.4686, 0.25], ["Ba", "4c", 0, 0.755, 0.25], ["Tb", "4a", 0, 0, 0], ["Te", "4c", 0, 0.0799, 0.25], ["Te", "8f", 0, 0.3606, 0.0515]], "relaxed_in": "r²SCAN+rVV10", "starting_structure": "a calculated one from the Open Quantum Materials Database"}, "ground_state": {"method": "r²SCAN+rVV10", "program": "our DFT code", "energy_above_hull_meV_per_atom": 0, "magnetic_order_without_4f_moments": "none"}, "notes_on_the_results": {"notes": ["For the vacancy, DFT's energy is that of a structure which the potential relaxed and DFT didn't, since DFT's forces on it were already small. As the potential relaxes it, the path of the 2.02 eV hop bows 2.9 Å, so there may be other ways between its ends, which weren't followed.", "In the potential, and before any correction for the cell's size, the limiting hop has a resting place on the way, 1.23 eV below the saddle.", "On the potential's vacancy and saddle, r²SCAN+rVV10 found forces of 0.04 eV/Å (rms). Relaxing the saddle in r²SCAN+rVV10 moved atoms by up to 0.07 Å. That took 1 step for the saddle.", "Of 4 candidate hops, the potential has a finished band for each. With no correction for the cell's size, it has the limiting hop's top at 1.96 eV. The lowest hops that this calculation left to the potential are one of 4.50 Å along a, with its top at 1.35 eV; one of 5.79 Å in the bc plane, at 1.99 eV.", "The easiest path, which crosses the crystal along a, takes 1.35 eV, by a calculation that rests partly on structures which only the potential relaxed.", "To the potential this lattice is squeezed, with a mean pressure of 1.2 GPa, which can shift its own values.", "In the supercell the potential has 1.35 eV for the saddle that limits its own easiest path, and on the same structures, with no atom moved, a second potential, MACE-MPA-0, has 1.31 eV.", "The remaining notes are on the crystal's structure and ground state.", "The ground state's band edges weren't searched for again with spin–orbit coupling, so its gap with that may be too wide."]}, "run_times": {"this_property": ["The learned potential PET-OMat, relaxations and nudged elastic bands for a vacancy's hops, then single points of the smaller cell in MACE-MPA-0 (59 atoms, at least 4 paths, minima and saddles relaxed again with 239 atoms): 7.9 min on 16 vCPUs (AMD EPYC).", "The learned potential PET-OMat, finite-difference Hessian to precondition DFT's steps, 3 runs (59 atoms): 33 to 39 s each on 4 vCPUs (AMD EPYC), summing to 1.8 min.", "Our DFT code, r²SCAN+rVV10 single point, 5 runs (59 atoms, 4 k-points, charged cell): 26 to 45 s each on 16 vCPUs (AMD EPYC), summing to 2.9 min.", "Together these used 3.0 vCPU-hours."]}}